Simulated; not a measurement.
{"material": "WSe₂ on MoSSe", "family": "stacked monolayers of transition-metal dichalcogenides", "design": {"first": "MoSSe", "second": "WSe2"}, "what": "The band offsets of one monolayer on another. The barrier for an electron is the second sheet's conduction edge less the first's, and for a hole the first's valence edge less the second's. Where a sheet's two faces are of different elements, the one named last faces the other sheet. A polar sheet's free structure may be given either way up. No sheet's stability was tested. Structures are Cartesian, in Å.", "method": "Each free sheet is relaxed in r²SCAN+rVV10 within its structure type, after a rough relaxation in PBEsol. Its band edges against the vacuum are HSE06's, with r²SCAN's shift by spin–orbit coupling. A slightly strained common cell, relaxed in r²SCAN+rVV10, adds the dipole that joining makes. It stands for a twisted or incommensurate stack, on which the spacing and binding depend. The sheets' mixing of states and screening of each other are left out, as are excitons, and an alloy is one ordered cell. All is in VASP, without spin polarisation.", "check_against_measurements": {"summary": "Five measured barriers for electrons, all between dichalcogenides of Mo, W or Pt, were missed by 0.07 eV on average, and the difference between two that share a sheet by 0.13 eV, against 0.29 for predicting no change. Three are differences of excitons' energies that neglect their binding, so are probably too small (Baranowski 2017, Catanzaro 2023, Zhao 2024), one is converted from a valence offset (Li 2021, with Goryca 2019's gaps), and the only one from tunnelling spectra was missed by 0.26 eV (Zhang 2025). No polar sheet, no sheet of Zr, Hf or Pd, and no gap or binding energy was checked.", "properties": {"barrier for electrons": {"bar": "missed, with only five measured junctions and four independent changes, where it asks for six of each (their error in a change was 0.13 eV, against 0.29 for predicting none)", "least_change_taken_as_resolved": "0.3 eV"}}, "failed": {"barrier for holes": "an error in a change of 1.12 eV, against a bar of 0.35 and 1.07 for predicting no change, mostly through three doubtful measurements among nine"}}, "caution": "Some of these results are doubtful; see the notes after them.", "first": {"name": "MoSSe", "formula": "MoSeS", "structure_type": "trigonal prisms, like MoS₂", "edges_against_the_facing_vacuum_eV": {"r2SCAN": {"valence": -5.475, "conduction": -3.816}, "HSE06": {"valence": -5.696, "conduction": -3.662}, "HSE06_with_spin_orbit_shift": {"valence": -5.606, "conduction": -3.668}}, "edges_in_this_cell's_zone": ["K", "K"], "gap_eV": 1.938, "least_direct_gap_eV": 1.938, "vacuum_rise_from_far_to_facing_side_eV": -0.748, "before_relaxing": {"symbols": ["S", "Mo", "Se"], "cell": [[3.1571, 0.0, 0.0], [-1.57855, 2.734129, 0.0], [0.0, 0.0, 17.374148]], "positions": [[-0.0, 1.822753, 7.0], [0.0, 0.0, 8.576602], [-0.0, 1.822753, 10.374148]]}, "relaxed": {"symbols": ["S", "Mo", "Se"], "cell": [[3.239897, 0.0, 0.0], [-1.619949, 2.805833, 0.0], [0.0, 0.0, 17.215508]], "positions": [[-0.0, 1.870555, 7.0], [-0.0, 0.0, 8.522285], [-0.0, 1.870555, 10.215508]]}}, "second": {"name": "WSe2", "formula": "WSe2", "structure_type": "trigonal prisms, like MoS₂", "edges_against_the_facing_vacuum_eV": {"r2SCAN": {"valence": -5.308, "conduction": -3.622}, "HSE06": {"valence": -5.493, "conduction": -3.472}, "HSE06_with_spin_orbit_shift": {"valence": -5.248, "conduction": -3.527}}, "edges_in_this_cell's_zone": ["K", "K"], "gap_eV": 1.72, "least_direct_gap_eV": 1.72, "vacuum_rise_from_far_to_facing_side_eV": -0.0, "before_relaxing": {"symbols": ["Se", "W", "Se"], "cell": [[3.3667, 0.0, 0.0], [-1.68335, 2.915648, 0.0], [0.0, 0.0, 17.362545]], "positions": [[-0.0, 1.943765, 7.0], [0.0, 0.0, 8.681272], [-0.0, 1.943765, 10.362545]]}, "relaxed": {"symbols": ["Se", "W", "Se"], "cell": [[3.304491, 0.0, 0.0], [-1.652245, 2.861773, 0.0], [0.0, 0.0, 17.333978]], "positions": [[-0.0, 1.907849, 7.0], [-0.0, 0.0, 8.666989], [-0.0, 1.907849, 10.333978]]}}, "alignment": "type II, with electrons in MoSSe and holes in WSe₂, 1.60 eV apart", "barriers_from_first_into_second_eV": {"electron": 0.122, "hole": -0.34}, "stack": {"principal_strains": [[0.01, 0.01], [-0.0097, -0.0097]], "spacing_A": 3.541, "rigid_binding_meV_per_A2": 17.58, "rise_of_second_sheet_by_the_dipole_eV": -0.019, "before_relaxing": {"symbols": ["S", "Mo", "Se", "S", "Mo", "Se", "S", "Mo", "Se", "S", "Mo", "Se", "S", "Mo", "Se", "S", "Mo", "Se", "S", "Mo", "Se", "Se", "W", "Se", "Se", "W", "Se", "Se", "W", "Se", "Se", "W", "Se", "Se", "W", "Se", "Se", "W", "Se", "Se", "W", "Se"], "cell": [[8.657833, 0.0, 0.0], [-4.328915, 7.497904, 0.0], [0.0, 0.0, 23.825486]], "positions": [[3.7105, 0.714086, 7.0], [5.56575, 1.071129, 8.522285], [3.7105, 0.714086, 10.215508], [3.092084, 3.927474, 7.0], [4.947334, 4.284516, 8.522285], [3.092084, 3.927474, 10.215508], [0.618417, 1.785216, 7.0], [2.473667, 2.142258, 8.522285], [0.618417, 1.785216, 10.215508], [2.473668, 7.140861, 7.0], [0.0, 0.0, 8.522285], [2.473668, 7.140861, 10.215508], [1e-06, 4.998603, 7.0], [1.855251, 5.355645, 8.522285], [1e-06, 4.998603, 10.215508], [6.184167, 2.856345, 7.0], [-0.618416, 3.213387, 8.522285], [6.184167, 2.856345, 10.215508], [-3.092082, 6.069732, 7.0], [-1.236832, 6.426775, 8.522285], [-3.092082, 6.069732, 10.215508], [2.165251, 4.811559, 16.825486], [1.546834, 6.596775, 15.158497], [2.165251, 4.811559, 13.491508], [4.638917, 2.669301, 16.825486], [4.0205, 4.454516, 15.158497], [4.638917, 2.669301, 13.491508], [7.112583, 0.527043, 16.825486], [6.494167, 2.312258, 15.158497], [7.112583, 0.527043, 13.491508], [-0.926832, 3.74043, 16.825486], [-1.545249, 5.525645, 15.158497], [-0.926832, 3.74043, 13.491508], [1.546834, 1.598172, 16.825486], [0.928417, 3.383387, 15.158497], [1.546834, 1.598172, 13.491508], [-0.308415, 6.953817, 16.825486], [3.402083, 1.241129, 15.158497], [-0.308415, 6.953817, 13.491508], [5.257334, 5.882688, 16.825486], [0.31, 0.17, 15.158497], [5.257334, 5.882688, 13.491508]]}, "relaxed": {"symbols": ["S", "Mo", "Se", "S", "Mo", "Se", "S", "Mo", "Se", "S", "Mo", "Se", "S", "Mo", "Se", "S", "Mo", "Se", "S", "Mo", "Se", "Se", "W", "Se", "Se", "W", "Se", "Se", "W", "Se", "Se", "W", "Se", "Se", "W", "Se", "Se", "W", "Se", "Se", "W", "Se"], "cell": [[8.657833, 0.0, 0.0], [-4.328915, 7.497904, 0.0], [0.0, 0.0, 24.096073]], "positions": [[3.710893, 0.714096, 7.000801], [5.56551, 1.07109, 8.514336], [3.70934, 0.716675, 10.198343], [3.091992, 3.927099, 7.000823], [4.94796, 4.283886, 8.51347], [3.093219, 3.9262, 10.197879], [0.617884, 1.78534, 7.000639], [2.473235, 2.142522, 8.513659], [0.614601, 1.786721, 10.195347], [2.473632, 7.140503, 7.000484], [-0.000738, 5.9e-05, 8.512764], [2.471943, 7.136407, 10.195312], [-3.3e-05, 4.998747, 7.003499], [1.85539, 5.35455, 8.513153], [0.001105, 4.999097, 10.198914], [6.183989, 2.856635, 7.00087], [-0.619047, 3.213904, 8.513327], [6.185918, 2.856036, 10.199215], [-3.091805, 6.069962, 7.0], [-1.235694, 6.427737, 8.51311], [-3.089418, 6.071085, 10.190091], [2.165042, 4.811743, 17.095297], [1.546619, 6.597499, 15.415695], [2.16373, 4.813735, 13.735284], [4.639697, 2.669699, 17.095269], [4.019438, 4.453428, 15.416625], [4.638025, 2.668584, 13.734698], [7.112501, 0.527297, 17.095577], [6.493881, 2.313341, 15.416306], [7.113176, 0.530941, 13.738454], [-0.927529, 3.740268, 17.094972], [-1.545007, 5.524993, 15.4166], [-0.926884, 3.739206, 13.735051], [1.546669, 1.598115, 17.095582], [0.928652, 3.383375, 15.415561], [1.551429, 1.597239, 13.738484], [-0.308333, 6.953226, 17.095637], [3.403641, 1.240453, 15.416924], [-0.308181, 6.952493, 13.735288], [5.257165, 5.882533, 17.096073], [0.309871, 0.170535, 15.417533], [5.25488, 5.881023, 13.743152]]}}, "notes_on_the_results": {"warnings": ["One barrier is too near zero for this method to settle the type of alignment."]}, "run_times": ["r²SCAN+rVV10 relaxation of a free sheet in VASP, on 10×10 k-points, 2 runs (3 atoms): 259 to 314 s each on 16 vCPUs (AMD EPYC, Intel Xeon).", "r²SCAN and HSE06 bands of a free sheet in VASP, on 18×18 k-points, 2 runs (3 atoms): 209 to 279 s each on 16 vCPUs (Intel Xeon).", "r²SCAN bands of a free sheet with spin–orbit coupling in VASP, on 36×36 k-points, 2 runs (3 atoms): 435 to 575 s each on 16 vCPUs (AMD EPYC, Intel Xeon).", "r²SCAN+rVV10 search for the stack's spacing in VASP, on 3×3 k-points (42 atoms): 1,366 s on 16 vCPUs (Intel Xeon).", "r²SCAN+rVV10 relaxation of the stack in VASP, on 3×3 k-points (42 atoms): 1,253 s on 16 vCPUs (Intel Xeon).", "r²SCAN+rVV10 energy and dipole of the stack in VASP, on 3×3 k-points (42 atoms): 716 s on 16 vCPUs (AMD EPYC).", "r²SCAN+rVV10 energy and dipole of the stack's lower sheet in VASP, on 3×3 k-points (21 atoms): 417 s on 16 vCPUs (AMD EPYC).", "r²SCAN+rVV10 energy and dipole of the stack's upper sheet in VASP, on 3×3 k-points (21 atoms): 249 s on 16 vCPUs (AMD EPYC)."]}